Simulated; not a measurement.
{"formula": "CsGdZnTe3", "space_group": "Cmcm", "property": "a calculation that gave no result", "of": {"calculation": "magnetocrystalline anisotropy", "settings": {"functional": "r2SCAN", "self-consistent": true}}, "method": {"name": "magnetocrystalline anisotropy, for the crystal as relaxed in r²SCAN+rVV10", "program": "dft"}, "notes": ["The remaining notes are on the crystal's structure and ground state.", "The gap in r²SCAN+rVV10 is typically 20 to 30% too narrow, by our tests.", "With spin–orbit coupling a gap in r²SCAN+rVV10 is usually too narrow, so it needn't be nearer the real one than the gap without.", "r²SCAN+rVV10 can choose the wrong magnetic order, or give one to a crystal that really has none."], "caution": "The crystal's structure or ground state is in some doubt; see the notes after the results.", "structure": {"cell": {"a": 4.413, "b": 16.711, "c": 11.714}, "sites": [["Cs", "4c", 0, 0.2563, 0.25], ["Gd", "4a", 0, 0, 0], ["Zn", "4c", 0, 0.5403, 0.25], ["Te", "4c", 0, 0.9419, 0.25], ["Te", "8f", 0, 0.376, 0.5592]], "relaxed_in": "r²SCAN+rVV10", "starting_structure": "a measured one from the Crystallography Open Database"}, "ground_state": {"method": "r²SCAN+rVV10", "program": "dft", "energy_above_hull_meV_per_atom": 0, "magnetic_order": "antiferromagnetic"}, "notes_on_the_results": {"notes": ["The anisotropy is not settled, since the spins' response to spin–orbit coupling comes out unstable. An unstable response may be the method's fault, or the calculated collinear order may be no minimum.", "The remaining notes are on the crystal's structure and ground state.", "The ground state's band edges weren't searched for again with spin–orbit coupling, so its gap with that may be too wide."]}, "run_times": {"this_calculation": ["r²SCAN single point with force-theorem magnetic anisotropy, stopped by an error, 3 runs (24 atoms, 12 k-points, spin-polarised): 2.4 to 3.4 min each on 16 vCPUs (AMD EPYC), summing to 8.5 min."]}}